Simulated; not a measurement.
{"formula": "AgInS2", "space_group": "R-3m", "property": "band gap's change with temperature", "method": {"name": "the non-adiabatic theory of Allen, Heine and Cardona, with r²SCAN's electrons and harmonic phonons from displaced atoms in a supercell, and a learned potential's thermal expansion", "program": "VASP 6.6.1, with our DFT code for the Born charges, the electronic permittivity and the expansion's effect on the gap; UPET 0.3.1 for the learned potentials; phonopy 4.13.0 to test the phonons; and our own scripts for the force constants, the longest polar waves, Fröhlich's estimate and the expansion", "known_error": "In our tests on tetrahedral group IV, III–V and II–VI semiconductors, 12 slopes near 300 K were typically 12% off measurement, mostly too gentle, and 15 zero-point shifts 40% off (most against the values in Miglio et al., arXiv:2011.12765), mostly too large in size, but other crystals may err far more: in LiH the method missed nearly all of the gap's measured fall from 0 to 300 K."}, "notes": ["Each shift, and each change of the cell, is from the static crystal, whose atoms are at rest. A band edge's shift is positive upward in energy. The edges' wave vectors are the ground state's, and a real or warm crystal may order its valleys otherwise. Excitons, spin–orbit coupling and the phonons' anharmonicity are left out.", "The thermal expansion is by the quasi-harmonic approximation to first order, in the learned potential PET-OMAD, on a structure that the potential relaxed and DFT didn't. Its strains are put on the cell that is given, and DFT gives their effect on the gap.", "Such potentials' expansions are typically 10 to 20% off measurement, and sometimes far more, and they often err on which axis expands more.", "The phonons were calculated in one supercell, of 192 atoms and with one wave vector for its electrons, and interpolated to a mesh of 28×28×28, with a correction for longer polar waves.", "A broadening of the levels by 20 meV leaves the polar phonons' part of the slope unsure by about 20%, and usually too steep.", "The real gap of some compounds of Ag widens with warming. If this is such a crystal, even the slope's sign may be wrong. After our tests, and with our DFT code, this method gave PbTe +0.03 meV/K in all and −0.08 at a fixed lattice, against a measured +0.3 to +0.5 (quoted in arXiv:1809.02643).", "Fröhlich's binding, αħω, is what the field of the polar phonons alone would give a carrier at its band edge, and is only for comparison. Its mass is the square of the mean of √m over directions and over the edge's bands, a polar phonon's energy from the edge.", "A band edge's k is in the reciprocal vectors of the cell that is given.", "The gap at 300 K is the ground state's gap plus the shift, so it has that gap's error.", "The remaining notes are on the crystal's structure and ground state.", "The measured crystal that matches it was made under high pressure, and may be only metastable at normal pressure.", "A real form can lie above another if it is made at high pressure or temperature. DFT can also misrank two forms, as r²SCAN puts rutile above anatase, and hcp Co above bcc.", "r²SCAN puts Cu's and Ag's filled d levels too high, so such a compound's gap is typically 0.6 to 1.1 eV too narrow, and can close."], "caution": "Some of these results are doubtful; see the notes after them.", "values": {"slope_at_300_K_meV_per_K": 0.15, "zero_point_shift_meV": -40, "shift_at_300_K_meV": 1, "change_from_0_to_300_K_meV": 41, "band_gap_at_300_K_in_r²SCAN_eV": 0.4, "by_vibrations_at_a_fixed_lattice": {"slope_at_300_K_meV_per_K": -0.05, "zero_point_shift_meV": -52, "shift_at_300_K_meV": -57}, "by_thermal_expansion": {"slope_at_300_K_meV_per_K": 0.21, "zero_point_shift_meV": 12, "shift_at_300_K_meV": 58}, "valence_edge_at_a_fixed_lattice": {"at": "a point near k = (0.21, 0.21, 0)", "slope_at_300_K_meV_per_K": 0.18, "zero_point_shift_meV": 47, "shift_at_300_K_meV": 81}, "conduction_edge_at_a_fixed_lattice": {"at": "the zone-boundary point k = (0, 0.5, 1)", "slope_at_300_K_meV_per_K": 0.13, "zero_point_shift_meV": -5, "shift_at_300_K_meV": 24}, "frohlich_coupling": {"hole": 1.3, "electron": 1.0}, "frohlich_binding_meV": {"hole": 35, "electron": 29}, "frohlich_mass_m_e": {"hole": 0.73, "electron": 0.51}, "mean_electronic_permittivity": 9.5, "mean_static_permittivity": 25.3, "mean_polar_phonon_meV": 28, "mean_phonon_meV": 18, "rms_displacement_along_one_axis_pm": {"S": {"0 K": 5.5, "300 K": 10.8}, "Ag": {"0 K": 5.2, "300 K": 14.7}, "In": {"0 K": 4.0, "300 K": 10.0}}, "volume_change_in_a_learned_potential_percent": {"0 K": 0.69, "300 K": 2.39}, "axes_change_at_300_K_in_a_learned_potential_percent": {"a": 0.37, "c": 1.64}}, "measured": ["Measured on AgInS2 (chalcopyrite, I-42d): band gap 1.87 eV (direct).", "Measured on AgInS2 (tetragonal chalcopyrite, I-42d): band gap 1.87 eV.", "Measured on AgInS2 (phase not stated): band gap 1.95 eV."], "structure": {"cell": {"a": 3.787, "c": 19.266}, "sites": [["Ag", "3a", 0, 0, 0], ["In", "3b", 0, 0, 0.5], ["S", "6c", 0, 0, 0.2442]], "relaxed_in": "r²SCAN", "starting_structure": "a calculated one from the Materials Project"}, "ground_state": {"method": "r²SCAN", "program": "our DFT code", "energy_above_hull_meV_per_atom": 44, "band_gap_eV": 0.4, "magnetic_order": "none"}, "notes_on_the_results": {"notes": ["A second learned potential, PET-MAD, gives its own expansion, likewise of a structure that it relaxed, which moves the gap by +6 meV at 0 K and +30 meV at 300 K, with a slope of +0.099 meV/K.", "Halving that mesh moves the shifts at 0 and 300 K by 8 and 8 meV, and the slope by 0.01 meV/K.", "The gap is narrower than any on which the supercell's one wave vector has been tested, so that may screen the vibrations wrongly.", "A few long sound waves come out imaginary or next to zero from the interpolation, and the imaginary ones are left out.", "In a first supercell, of 108 atoms, a phonon branch came out imaginary or nearly so between the calculated wave vectors, so the run was repeated in one of 192 atoms, whose result this is.", "In the first supercell the gap's shifts at a fixed lattice, at 0 and 300 K, were −52 and −74 meV, with a slope of −0.114 meV/K, and may be far off.", "In VASP's runs for the vibrations, the gap between the wave vectors of the ground state's edges is 0.37 eV before any shift.", "The remaining notes are on the crystal's structure and ground state.", "The crystal lies 44 meV per atom above another structure of this formula, a measured one (COD 1509402) in space group I-42d."]}, "run_times": {"this_property": ["Our DFT code, r²SCAN single point, 8 runs (4 atoms, 500 k-points): 5 to 6 s each on 4 vCPUs (AMD EPYC), summing to 47 s.", "Our DFT code, r²SCAN DFPT permittivity and Born charges with their ground state (4 atoms, 500 k-points, 2,916-point k-mesh for the density and further k-points of its own for the field's response): 25 s on 16 vCPUs (AMD EPYC).", "The learned potential PET-OMAD, relaxation, and quasi-harmonic phonons in supercells (4-atom unit cell): 41 s on 4 vCPUs (AMD EPYC).", "Our DFT code, r²SCAN single point with band energies, 9 runs (4 atoms, 256 k-points): from 5 s (bands at 37 k-points) to 6 s (bands at 4 k-points) on 4 vCPUs (AMD EPYC), summing to 51 s.", "The learned potential PET-MAD, relaxation, and quasi-harmonic phonons in supercells (4-atom unit cell): 56 s on 4 vCPUs (AMD EPYC)."]}}